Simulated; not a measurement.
{"formula": "Na3SbO4", "space_group": "P2/c", "property": "large polarons", "method": {"name": "r²SCAN, by Fröhlich's model and Feynman's solution of it, from the band masses, the Born charges and the vibrations at Γ", "program": "dft", "known_error": "In our tests on six simple semiconductors and halides, the electrons' coupling lay within 20% of the value that follows from measurements in five (listed by Devreese, arXiv:cond-mat/0004497) and was half of it in CuCl (whose measured phonon we took from memory), and holes, edges of d or f bands and compounds of Pb, Bi or Po weren't tested."}, "notes": ["Spin–orbit coupling is left out. Where an edge is made of the levels of Sb, other than s levels, it can change that carrier's mass severalfold, and the other values change with the mass.", "Masses are in electron masses, at the polar phonons' energy from each band edge, and α is the Fröhlich coupling. The model leaves out short-range forces, which can trap a carrier whatever its α.", "The remaining notes are on the crystal's structure and ground state.", "The gap in r²SCAN is typically 20 to 30% too narrow, by our tests."], "values": {"electron_frohlich_coupling": 2.52, "electron_polaron_binding_meV": 134, "electron_polaron_mass_m_e": 0.68, "hole_frohlich_coupling": 11.2, "hole_polaron_binding_meV": null, "hole_polaron_mass_m_e": null, "mean_longitudinal_polar_phonon_meV": 51}, "structure": {"cell": {"a": 5.772, "b": 6.566, "c": 5.427, "beta": 109.46}, "sites": [["Na", "2e", 0, 0.1018, 0.25], ["Na", "2e", 0, 0.6249, 0.25], ["Na", "2f", 0.5, 0.8851, 0.25], ["Sb", "2f", 0.5, 0.3684, 0.25], ["O", "4g", 0.2723, 0.1667, 0.0409], ["O", "4g", 0.3036, 0.4032, 0.5009]], "relaxed_in": "r²SCAN", "starting_structure": "a measured one from the Crystallography Open Database"}, "ground_state": {"method": "r²SCAN", "program": "dft", "energy_above_hull_meV_per_atom": 0, "magnetic_order": "none"}, "notes_on_the_results": {"notes": ["ε∞ is 3.01 and ε₀ is 10.0, and 1/ε∞ − 1/ε₀, as a mean over directions, is 0.232. The longitudinal polar modes that screen most lie between 18 and 84 meV. One mean stands for them only roughly.", "Electrons, at Γ: the conductivity mass is 0.41, and α uses ⟨√m⟩² = 0.41. Summed over the polar modes, α is 2.52, and with a mean phonon of 51 meV the length √(ħ/2mω) is 13.5 Å. The polaron is bound by 134 meV, and its mass is 0.68.", "Holes, at Γ: the conductivity mass is 7.1, and α uses ⟨√m⟩² = 8.4. Summed over the polar modes, α is 11.18, and with a mean phonon of 53 meV the length √(ħ/2mω) is 2.9 Å. The polaron is bound by 850 meV, and its mass is 3300. With the band's anisotropy, the coupling adds to the polaron's mass, to first order, as α = 17.86 would in a round band. By direction and band, the masses run from about 1.9 to 63 or more, so one mass stands for them only roughly. The polaron's binding and mass count as no value, since so strongly coupled a carrier may well trap itself and hop, which a large polaron's model doesn't describe. Many carriers would lie further from the edge than the band was followed, so the conductivity mass and the polaron's mass are rough.", "Each band within 0.12 eV of an edge is calculated out to 0.4 Å⁻¹ from it, and interpolated smoothly between the calculated directions. The conductivity mass is from the carriers' mean squared speed in those bands, by Boltzmann's weights. Their kT is set to two fifths of the phonons' energy, so that a parabolic band's current would be carried at that energy.", "For the coupling and the range of masses, a band is taken as a parabola in each direction, which understates α and the polaron's mass where it flattens further out. Where it doesn't reach the phonons' energy, the parabola is fitted where it comes nearest to that, and is rough. In the coupling, a split-off band counts by its Boltzmann factor at 300 K, or is left out if it's over 0.04 eV away and flat in some direction. A polaron's mass is the conductivity mass times the factor that Feynman's whole solution gives for the ellipsoid that best fits its band."]}, "run_times": {"this_property": ["r²SCAN DFPT Γ-point phonons, permittivity and Born charges with their ground state (16 atoms, 48 k-points, further k-points of its own for the field's response): 85 s on 4 vCPUs (AMD EPYC 9R45).", "r²SCAN single point with band energies (16 atoms, 48 k-points, bands at 105 k-points): 8 s on 16 vCPUs (Intel Xeon).", "Together these used 7.8 vCPU-minutes."]}}